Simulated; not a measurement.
{"formula": "Cs2AcBiSe4", "space_group": "P2/m", "property": "effective masses", "method": {"name": "r²SCAN+rVV10 without spin–orbit coupling or phonons, as the bare bands' conductivity masses, averaged over each edge's carriers at 300 K", "program": "The DFT code and BoltzTraP2 26.3.1", "known_error": "Without spin–orbit coupling, masses in compounds of Tl, Pb, Bi, Po or At can be far off, and in our tests on two lead chalcogenides were about four times the measured ones or more."}, "notes": ["A carrier's mass is the harmonic mean over directions.", "The distance to the next band is the least at one k-point, among the states within 0.1 eV of the edge.", "Spin–orbit coupling on its heavy atoms can change the masses markedly.", "Coordinates of k are in the reciprocal axes of the conventional cell.", "The remaining notes are on the crystal's structure and ground state.", "Without spin–orbit coupling, the gap in r²SCAN+rVV10 of a compound of Pb, Bi or Po can be far wider than the real one, as it is in PbTe and Bi₂Te₃.", "With spin–orbit coupling a gap in r²SCAN+rVV10 is usually too narrow, so it needn't be nearer the real one than the gap without."], "values": {"electron_mass_mₑ": 0.36, "electron_masses_by_direction_mₑ": {"along b": 0.17, "at 9° from [101]": 0.6, "at 2° from [10−1]": 2.0}, "electron_density_of_states_mass_mₑ": 0.54, "effective_density_of_conduction_states_at_300_K_per_cm3": 9.8e+18, "conduction_bottom_at": "zone-boundary point k = (0, 0, 0.5)", "distance_to_the_next_conduction_band_eV": 0.95, "hole_mass_mₑ": 0.91, "hole_masses_by_direction_mₑ": {"at 3° from a": 0.41, "along b": 2.4, "at 3° from the normal to the ab plane": 2.4}, "hole_density_of_states_mass_mₑ": 1.3, "effective_density_of_valence_states_at_300_K_per_cm3": 3.5e+19, "valence_top_at": "zone-boundary point k = (0, 0.5, 0.5)", "distance_to_the_next_valence_band_eV": 0.28}, "structure": {"cell": {"a": 7.698, "b": 4.462, "c": 8.745, "beta": 107.14}, "sites": [["Cs", "1a", 0, 0, 0], ["Cs", "1e", 0.5, 0.5, 0], ["Bi", "1f", 0, 0.5, 0.5], ["Ac", "1g", 0.5, 0, 0.5], ["Se", "2m", 0.2212, 0, 0.6947], ["Se", "2n", 0.2563, 0.5, 0.3011]], "relaxed_in": "r²SCAN+rVV10", "starting_structure": "a calculated one from the Alexandria database"}, "ground_state": {"method": "r²SCAN+rVV10", "program": "dft", "energy_above_hull_meV_per_atom": 11, "magnetic_order": "none"}, "run_times": {"this_property": ["r²SCAN+rVV10 single point with band energies, 6 runs (8 atoms, 32 k-points): from 7 s (bands at 94 k-points) to 28 s (bands at 320 k-points) on 16 vCPUs, summing to 91 s.", "BoltzTraP2, band interpolation and Boltzmann transport (8 atoms, 4 bands, 663 irreducible k-points): 42 s on 4 vCPUs (AMD EPYC).", "Together these used 27 vCPU-minutes."]}}